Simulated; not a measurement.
{"formula": "Mg2CdZnO4", "space_group": "I-42m", "property": "Raman spectrum", "method": {"name": "harmonic modes at Γ, from force constants, Born charges and Raman tensors by perturbation theory in r²SCAN, with Placzek's formula for a powder's areas at 532 nm and 300 K, off resonance", "program": "The DFT code, with our own scripts for the modes, their symmetries and their areas", "known_error": "In our tests on 40 insulators, half of 110 measured Raman lines were met within 1.4%, and nine in ten within 7%; the line of largest area was the one that is measured strongest in 8 of 10 crystals (whose spectra we took from memory), and no efficiency was set against a measured one."}, "notes": ["Strongest means of largest area. Widths aren't calculated, and a narrow line may stand taller.", "Only a few kinds of bond are examined in naming a mode's motion, so it may also stretch others.", "Stability away from Γ wasn't calculated.", "The remaining notes are on the crystal's structure and ground state.", "The gap of an oxide of Zn, Cd, In or tetravalent Sn in r²SCAN is often half the real one."], "caution": "Some of these results are doubtful; see the notes after them.", "structure": {"cell": {"a": 4.707, "c": 9.241}, "sites": [["Mg", "4d", 0, 0.5, 0.25], ["Cd", "2a", 0, 0, 0], ["Zn", "2b", 0, 0, 0.5], ["O", "8i", 0.2304, 0.2304, 0.3649]], "relaxed_in": "r²SCAN", "starting_structure": "a calculated one from the Alexandria database"}, "values": {"lines_allowed_by_symmetry": 14, "strongest_line_cm-1": 485, "strongest_line_percent_of_area": 53, "strongest_line_efficiency_1e-9_per_cm_per_sr": 86, "total_efficiency_1e-9_per_cm_per_sr": 160, "lines": [{"frequency_cm-1": 130, "symmetry": "B2", "area_percent_of_strongest": 3, "kinetic_energy_and_motion": "Cd 49%, Zn 41%"}, {"frequency_cm-1": 145, "symmetry": "E", "area_percent_of_strongest": 15, "kinetic_energy_and_motion": "Cd 53%, Mg 21%, O 18%"}, {"frequency_cm-1": 187, "symmetry": "E", "area_percent_of_strongest": 17, "kinetic_energy_and_motion": "Zn 60%, Mg 23%, O 16%"}, {"frequency_cm-1": 271, "symmetry": "B1", "area_percent_of_strongest": "<1", "kinetic_energy_and_motion": "Mg 77%, O 23%"}, {"frequency_cm-1": 319, "symmetry": "B2", "area_percent_of_strongest": 2, "kinetic_energy_and_motion": "Zn 32%, Mg 31%, O 26%"}, {"frequency_cm-1": 361, "symmetry": "E", "area_percent_of_strongest": 4, "kinetic_energy_and_motion": "Mg 62%, O 31%"}, {"frequency_cm-1": 409, "symmetry": "E", "area_percent_of_strongest": 23, "kinetic_energy_and_motion": "O 82%"}, {"frequency_cm-1": 456, "symmetry": "B2", "area_percent_of_strongest": 3, "kinetic_energy_and_motion": "O 56%, Mg 43%; stretches Mg–O"}, {"frequency_cm-1": 485, "symmetry": "A1", "area_percent_of_strongest": 100, "kinetic_energy_and_motion": "O 100%"}, {"frequency_cm-1": 485, "symmetry": "E", "area_percent_of_strongest": 3, "kinetic_energy_and_motion": "O 66%, Mg 32%; stretches Mg–O"}, {"frequency_cm-1": 504, "symmetry": "B2", "area_percent_of_strongest": 2, "kinetic_energy_and_motion": "O 88%; stretches Zn–O"}, {"frequency_cm-1": 518, "symmetry": "B1", "area_percent_of_strongest": 2, "kinetic_energy_and_motion": "O 77%, Mg 23%; stretches Mg–O"}, {"frequency_cm-1": 523, "symmetry": "E", "area_percent_of_strongest": 2, "kinetic_energy_and_motion": "O 65%, Mg 35%; stretches Mg–O"}, {"frequency_cm-1": 532, "symmetry": "A1", "area_percent_of_strongest": 12, "kinetic_energy_and_motion": "O 100%; stretches Zn–O"}], "optical_modes_by_where_symmetry_allows_them": {"Raman": "2A1 + 2B1", "Raman and infrared": "4B2 + 6E", "neither Raman nor infrared": "A2"}, "mean_electronic_permittivity": 3.69}, "ground_state": {"method": "r²SCAN", "program": "dft", "energy_above_hull_meV_per_atom": 99, "magnetic_order": "none"}, "notes_on_the_results": {"notes": ["In the vibration at 485 cm⁻¹, with the largest move of an atom taken as 0.1 Å, the first-order changes of length include +0.02 Å for Mg–O (1.98 Å long), +0.03 Å for Zn–O (1.98 Å long) and −0.10 Å for Cd–O (2.19 Å long).", "With a least direct gap of only 1.91 eV in r²SCAN, the Raman strengths are rough, and in our test a gap of 1.2 eV gave ZnO the wrong strongest line. They grow fast as a gap narrows, so any error in the gap shows in them, and a laser of 2.33 eV that is near the real gap, or above it, gives other strengths, by resonance.", "Polar modes are given at their transverse frequencies, with only the Raman area that is scattered within about 15 cm⁻¹ of those. Their longitudinal and oblique waves scatter at other frequencies, up to 631 cm⁻¹, and are left out of the lines, the total and the shares."]}, "run_times": {"this_property": ["r²SCAN DFPT Γ-point phonons, permittivity and Born charges with their ground state (8 atoms, 128 k-points, further k-points of its own for the field's response): 39 s on 4 vCPUs (AMD EPYC).", "r²SCAN DFPT Raman tensors and χ⁽²⁾ with their ground state (8 atoms, 5×5×5 k-mesh, 7×7×7 k-mesh for the density and further k-points of its own for the field's response): 51 s on 16 vCPUs (AMD EPYC).", "Together these used 16 vCPU-minutes."]}}